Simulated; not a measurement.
{"material": "amorphous Si₈₀Sr₁₂Ca₈ oxide", "nominal_atomic_percent": {"Ca": 2.86, "O": 64.29, "Si": 28.57, "Sr": 4.29}, "how_its_cells_were_made": "The learned potential PET-MAD-S 1.6 cooled 6 melts of about 100 atoms (starting temperature 4100 to 4500 K) at 90 to 99 K/ps, with its pressure corrected to DFT's, to 45% of their starting temperature, and then to 300 K in a few ps. VASP, in r²SCAN+rVV10 without spin, then relaxed each glass's atoms and volume at 0 K. Springs kept the hot anions from pairing. So fast a quench leaves more disorder than a real glass has, and the composition may really crystallise or unmix.", "cell": "Number 6 of 6. One cell's values scatter about the glass's.", "atoms_in_the_cell": {"Ca": 2, "O": 65, "Si": 29, "Sr": 5}, "structure": {"method": "A learned potential's quench, last relaxed in r²SCAN+rVV10 by our DFT code.", "cubic_cell_side_angstrom": 11.495, "positions_angstrom": {"Ca": [[1.51, 8.14, 1.54], [4.42, 2.34, 2.36]], "O": [[5.18, 10.42, 11.1], [0.8, 3.18, 7.9], [3.96, 5.97, 5.26], [8.98, 6.21, 1.95], [6.26, 11.12, 6.28], [0.77, 7.11, 4.99], [7.95, 4.39, 6.69], [11.46, 6.04, 2.66], [2.82, 4.85, 8.83], [9.97, 2.14, 6.8], [7.22, 11.17, 0.92], [2.68, 2.15, 3.79], [10.7, 5.64, 0.12], [4.62, 5.33, 2.86], [0.72, 2.41, 5.54], [7.1, 4.5, 10.61], [11.42, 1.55, 1.54], [10.39, 8.79, 5.13], [6.57, 6.86, 3.0], [7.05, 1.59, 2.69], [9.78, 3.74, 2.32], [5.15, 6.1, 9.73], [5.31, 4.09, 0.98], [10.64, 8.08, 1.14], [0.92, 9.32, 3.36], [8.17, 0.49, 7.9], [4.73, 0.04, 2.06], [6.39, 9.19, 4.39], [1.47, 0.43, 10.44], [6.32, 2.19, 7.24], [5.68, 3.88, 5.28], [4.87, 3.52, 9.86], [6.01, 9.13, 1.76], [3.11, 3.59, 5.97], [2.38, 6.49, 3.08], [9.74, 9.75, 10.33], [1.3, 9.61, 5.96], [2.1, 9.94, 0.43], [9.39, 2.38, 9.38], [5.64, 0.02, 8.72], [6.2, 6.44, 0.64], [8.01, 11.19, 4.41], [6.44, 2.0, 0.03], [10.87, 7.37, 9.7], [8.94, 1.71, 0.9], [4.31, 7.99, 3.47], [1.62, 6.84, 11.22], [9.59, 1.42, 3.45], [7.73, 2.31, 5.07], [10.27, 8.9, 7.79], [10.74, 0.31, 8.45], [1.3, 4.51, 4.32], [1.83, 2.94, 10.27], [8.99, 5.17, 4.39], [7.79, 6.93, 10.08], [7.21, 4.46, 2.51], [0.34, 5.06, 9.51], [3.9, 1.17, 10.2], [2.77, 1.8, 0.97], [8.13, 9.23, 6.31], [9.17, 6.79, 6.53], [0.75, 9.61, 9.48], [10.59, 4.59, 6.43], [3.23, 10.33, 9.39], [4.95, 4.83, 7.48]], "Si": [[4.42, 4.84, 9.01], [8.08, 1.23, 3.95], [5.88, 8.3, 3.16], [9.55, 1.33, 8.17], [10.07, 2.15, 2.07], [11.25, 3.1, 6.65], [6.01, 5.49, 2.0], [2.01, 3.14, 4.82], [4.38, 4.58, 5.99], [9.53, 8.42, 6.44], [1.03, 6.02, 3.85], [10.49, 6.54, 1.47], [7.21, 10.16, 5.37], [3.86, 6.46, 3.72], [10.71, 8.96, 9.35], [6.92, 3.21, 6.11], [1.48, 4.0, 9.12], [5.63, 10.62, 1.16], [0.31, 6.34, 10.56], [4.54, 11.23, 9.85], [7.4, 1.28, 1.12], [1.91, 10.3, 10.41], [9.17, 5.27, 5.97], [8.73, 4.86, 2.83], [5.9, 3.48, 11.12], [6.6, 0.59, 7.55], [0.54, 8.79, 4.84], [2.51, 1.64, 10.93], [6.55, 6.1, 10.59]], "Sr": [[1.78, 0.12, 2.49], [9.27, 4.83, 9.46], [8.33, 8.56, 0.35], [10.51, 0.55, 10.84], [1.28, 11.25, 7.45]]}}, "density": {"method": "The volume that VASP's r²SCAN+rVV10 gave after the learned potential's quench.", "known_error": "It was 4% from the measured density (root mean square) in 45 oxide glasses and dense films.", "g_per_cm3": 2.59}, "thermal_conductivity": {"method": "Calculated by the harmonic theory of Allen and Feldman, in r²SCAN+rVV10 without spin, by our plane-wave PAW DFT code. That relaxed the cell's atoms again at its volume, to 0.003 eV/Å, and found its force constants by perturbation theory, at 500 eV and Γ. They were interpolated to 4×4×4 wavevectors, with the long-ranged forces of the Born charges. A mode's diffusivity sums its couplings to the others by the heat flux, and we gave that sum's delta function a Gaussian's standard deviation of 1.4 meV, which is four spacings of the lower half of the modes. The modes have Bose–Einstein statistics, and the structure is frozen at every temperature. Anharmonicity, the long free paths of sound waves, any electrons' heat and a film's interfaces are left out.", "known_error": "It usually reads low, and it failed its check on films. For about 55 bulk oxide glasses at room temperature, it gave a median 0.8 of the measured value, and 0.65 to 1.1 for eight in ten. About a quarter of those were measured as diffusivities, which we multiplied by our own heat capacities. For 19 oxide and nitride films the median was 0.8 too, but that range was 0.5 to 1.6, and it predicted the changes between one laboratory's films no better than assuming none. In–Zn and In–Ga–Zn oxides read 0.45 to 0.75, and no oxide of Hf or Zr could be checked. Other temperatures are nearly unchecked, and the cold values can be much lower still, as Si₃N₄'s was at 100 K.", "at_300_k_w_per_m_k": 0.787, "along_x_y_and_z_at_300_k_w_per_m_k": [0.774, 0.768, 0.818], "by_temperature_w_per_m_k": {"100 K": 0.407, "150 K": 0.555, "200 K": 0.657, "250 K": 0.731, "300 K": 0.787, "400 K": 0.864, "500 K": 0.913, "600 K": 0.946}}, "dielectric_response": {"method": "Perturbation theory in r²SCAN+rVV10 by our DFT code, on a shifted 2×2×2 mesh, with the ions' part from the harmonic modes at Γ. One soft mode can dominate that part in a cell.", "known_error": "These weren't themselves checked against measurements. In 356 oxide cells both constants were a median 2% above those of a method in VASP, whose static constant erred by about 25% against measured oxides. That one was 1.6 to 1.8 times too high for five of nine films with much La or Zr, and only 0.4 to 0.6 of the four highest measured constants, those of Nb₂O₅, SrTa₂O₆, LaLuO₃ and a bismuth borate.", "electronic_dielectric_constant": 2.31, "static_dielectric_constant": 5.52, "mean_born_charges_e": {"Ca": 2.29, "O": -1.67, "Si": 3.17, "Sr": 2.38}}, "run_times": ["r²SCAN+rVV10 relaxation, perturbation theory with a field and Allen–Feldman sums in our DFT code (101 atoms): 456 s on 16 vCPUs (AMD EPYC)."]}